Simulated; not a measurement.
{"formula": "V3Ir4Zn", "space_group": "P4/mmm", "property": "Bader charges", "method": {"name": "r²SCAN, with Bader's analysis of the density", "program": "our DFT code", "known_error": "In our tests on over 100 crystals, our DFT code's and VASP's mean charges of an element differed by 0.01 e in the median, and by about 0.3 e at most, in perchlorates, where our DFT code's match a calculation with all the electrons."}, "notes": ["Sites are numbered by element in the order of the structure's list, and are given only where an element's atoms differ by 0.05 e or more.", "A Bader charge is not an oxidation state: in a salt it's usually smaller, and in an alloy it also counts how the atoms share the space.", "Our own script averages the atoms' charges, and gives any maximum of the density on a bond between two like atoms of a non-metal or metalloid to those atoms.", "Electrons between the atoms, as in an electride, count as an atom's unless the density has a maximum there.", "The values leave out spin–orbit coupling.", "The remaining notes are on the crystal's structure and ground state.", "r²SCAN can give a metal moments that are too large, or that the real one lacks, and can choose the wrong order."], "caution": "The crystal's structure or ground state is in some doubt; see the notes after the results.", "values": {"mean_charges_e": {"V": 1.26, "Ir": -1.07, "Zn": 0.5}, "charges_of_unlike_sites_e": {"Ir1": -1.2, "Ir2": -0.94}, "mean_basin_volumes_Å3": {"V": 8.9, "Ir": 18.2, "Zn": 10.3}}, "structure": {"cell": {"a": 2.794, "c": 14.092}, "sites": [["V", "1a", 0, 0, 0], ["V", "2g", 0, 0, 0.2551], ["Ir", "2h", 0.5, 0.5, 0.1246], ["Ir", "2h", 0.5, 0.5, 0.3719], ["Zn", "1b", 0, 0, 0.5]], "relaxed_in": "r²SCAN", "starting_structure": "a calculated one from the Alexandria database"}, "ground_state": {"method": "r²SCAN", "program": "our DFT code", "energy_above_hull_meV_per_atom": 25, "magnetic_order": "antiferromagnetic", "kind_of_order_is_decided_in_this_method": false}, "notes_on_the_results": {"notes": ["The remaining notes are on the crystal's structure and ground state.", "The magnetic order is undecided, since the lowest states are too close to rank with confidence.", "In its magnetic order, a distortion strains the crystal by up to 0.2% and shifts atoms by up to 0.03 Å, which is averaged out in the structure that is given."]}, "run_times": {"this_property": ["Our DFT code, r²SCAN single point with Bader charges (32 atoms, 256 k-points, spin-polarised): 3.1 min on 16 vCPUs (AMD EPYC)."]}}